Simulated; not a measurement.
{"formula": "LaMgCu4", "space_group": "F-43m", "property": "electric field gradients and quadrupole couplings", "method": {"name": "r²SCAN", "program": "dft", "known_error": "In our tests on 74 crystals, 83 quadrupole couplings of various elements lay typically 10% from the measured ones, and within 25% four times in five, though small ones can be far off."}, "notes": ["The gradients are for atoms at rest. Vzz is the tensor's principal value of largest size. A coupling is the size of eQVzz/h, for the isotope's tabulated quadrupole moment Q (Stone, IAEA, INDC(NDS)-0833, 2021)."], "structure": {"cell": {"a": 7.338}, "sites": [["La", "4a", 0, 0, 0], ["Mg", "4c", 0.25, 0.25, 0.25], ["Cu", "16e", 0.6221, 0.6221, 0.6221]], "relaxed_in": "r²SCAN", "starting_structure": "a calculated one from the Alexandria database"}, "values": {"sites": {"La": {"Vzz_1e21_V_per_m2": 0.0}, "Mg": {"Vzz_1e21_V_per_m2": 0.0}, "Cu": {"Vzz_1e21_V_per_m2": -4.12, "asymmetry": 0.0, "Vzz_axis": "along ⟨111⟩", "isotope": "63Cu", "quadrupole_coupling_size_MHz": 21.9, "highest_NQR_line_MHz": 11.0}}}, "ground_state": {"method": "r²SCAN", "program": "dft", "energy_above_hull_meV_per_atom": 23, "magnetic_order": "none"}, "notes_on_the_results": {"notes": ["Among the atoms of Cu, Vzz lies along 4 different directions.", "By Löwdin's projections, Cu's d orbitals hold 9.75 electrons, and dxy + dx²−y² − (dxz + dyz)/2 − dz² is −0.01, with z along the axis of Vzz. These counts move charge from anions to cations, so they compare only between sites with like neighbours, and to about 0.03 electron. A positive imbalance makes Vzz more positive, but uneven p orbitals, which aren't counted, often outweigh it."]}, "run_times": {"this_property": ["r²SCAN single point with electric field gradients, 2 runs (6 atoms): 14 s (12×12×12 k-mesh) and 28 s (16×16×16 k-mesh) on 4 vCPUs (AMD EPYC).", "r²SCAN single point (6 atoms, 1,024 k-points): 17 s on 4 vCPUs (AMD EPYC).", "Together these used 3.9 vCPU-minutes."]}}